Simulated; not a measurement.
{"formula": "Ag2Au2Zn", "space_group": "Cmc2_1", "property": "orbital make-up of the electronic states", "method": {"name": "r²SCAN, with Löwdin's projections of the states", "program": "our DFT code", "known_error": "In our tests on 61 crystals, our DFT code and VASP agreed within 0.05 eV on a centre and 1 point on a share nine times in ten, but another choice of orbitals often changes a share by 10 to 60% of itself, and typically moves a centre by 0.1 eV, or by 0.3 for an early metal's d and 0.7 for a metal's p."}, "notes": ["Our DFT code projects the states on free atoms' orbitals, made orthogonal by Löwdin's method, and our own script averages over energy, so counts and shares are approximate.", "A shell's centre is the mean energy of the middle 80% of its filled states, over all its element's atoms, and its marks are the means around their 10% and 90% points. Its count includes its share of the bonds, so a formally empty shell has one too.", "In our tests against measurement (in arXiv:1505.05245 and arXiv:2007.11150), r²SCAN put the d states of Zn and Cd 1.6 to 3.2 eV too high.", "Energies are from the Fermi level, and states are counted down to −12 eV, or −17 for Zn 3d. A shell may have gaps between its marks, so its centre is a mean and needn't be a level. Weight in a distant band can pull a mark far out, and the centre too.", "Densities of states are of both spins, and are converged to about 5%, except beside narrow peaks and in dips. Those at the Fermi level are averaged over about 0.1 eV, so beside a steep edge they take in its tail.", "These states are calculated without spin–orbit coupling, which would split Au 5d."], "caution": "Some of these results are doubtful; see the notes after them.", "values": {"filled_shells": {"Ag 4d": {"electrons_per_atom": 9.9, "centre_eV": -4.79, "lower_mark_eV": -6.3, "upper_mark_eV": -3.2}, "Au 5d": {"electrons_per_atom": 9.8, "centre_eV": -4.57, "lower_mark_eV": -6.3, "upper_mark_eV": -3.1}, "Zn 3d": {"electrons_per_atom": 10.0, "centre_eV": -7.68, "lower_mark_eV": -7.9, "upper_mark_eV": -6.6}}, "states_at_the_fermi_level_per_eV_per_atom": 0.24, "mean_states_per_eV_per_atom_in_ranges_from_the_fermi_level": {"−1.5 to 0 eV": 0.25, "−0.3 to 0 eV": 0.23, "0 to 0.3 eV": 0.26, "0 to 1.5 eV": 0.26}, "shares_at_the_fermi_level_percent": {"Au 5d": 9, "Ag 4d": 7, "the rest": 84}, "states_at_the_fermi_level_per_eV_per_atom_of_its_element": {"Ag 4d": 0.04, "Au 5d": 0.056, "Zn 3d": 0.004}}, "structure": {"cell": {"a": 4.33, "b": 14.624, "c": 5.44}, "sites": [["Ag", "4a", 0, 0.0246, 0], ["Ag", "4a", 0, 0.2149, 0.0933], ["Au", "4a", 0, 0.164, 0.5922], ["Au", "4a", 0, 0.4039, 0.7927], ["Zn", "4a", 0, 0.3955, 0.305]], "relaxed_in": "r²SCAN", "starting_structure": "a calculated one from the Alexandria database"}, "ground_state": {"method": "r²SCAN", "program": "our DFT code", "energy_above_hull_meV_per_atom": 51, "magnetic_order": "none"}, "notes_on_the_results": {"notes": ["Within 1.5 eV of the Fermi level the density of states, per eV and atom and averaged over about 0.1 eV, is highest (0.30) at +0.35 eV. Within 1.5 eV of the Fermi level it is lowest (0.22) at −0.10 eV.", "The rest of the states lies in shells that aren't named, such as most elements' outer s, or in no orbital, as between the atoms. At the Fermi level it is so large that the named shells are a poor description. Most metals' empty p shells aren't projected on, so their neighbours' counts and shares take in part of that weight.", "The remaining notes are on the crystal's structure and ground state.", "Another structure of this formula, one from Alexandria in space group C2/c, lies 16 meV per atom below the crystal."]}, "run_times": {"this_property": ["Our DFT code, r²SCAN single point with density of states (10 atoms, 567 k-points, 3,072-point k-mesh for the density of states): 2.2 min on 16 vCPUs (Intel Xeon)."]}}